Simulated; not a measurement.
{"formula": "Sb", "space_group": "R-3m", "property": "dilute substitutional solute", "of": {"solute": "Sc"}, "method": {"name": "r²SCAN+rVV10 supercell, relaxed in a fixed cell and corrected for its strain", "program": "dft", "known_error": "In pure non-magnetic metals, plain r²SCAN missed 22 measured heats of solution by 0.13 eV on average and up to 0.5, 32 changes of volume by 0.6 Å³ and up to 3.8, with transition metals' the worst, and 18 bindings with a vacancy by 0.07 eV and up to 0.2, and all three heats at saturation were 0.3 to 0.7 eV too high."}, "notes": ["One atom of Sc took the place of one of Sb in a supercell of 50 atoms that repeats every 11.3 Å, and the atoms were relaxed in the fixed cell.", "No site between the atoms was calculated. Each relaxation kept its starting symmetry, so a lower form with less would have been missed. Zero-point motion and the entropy of vibrations are left out.", "The values leave out spin–orbit coupling."], "values": {"replaces": "Sb", "heat_of_solution_from_its_element_eV": -0.8, "heat_of_solution_at_saturation_eV": 1.46, "change_of_volume_Å3_per_solute_atom": -10.3}, "structure": {"cell": {"a": 4.327, "c": 11.343}, "sites": [["Sb", "6c", 0, 0, 0.2332]], "relaxed_in": "r²SCAN+rVV10", "starting_structure": "a measured one from the Crystallography Open Database"}, "ground_state": {"method": "r²SCAN+rVV10", "program": "dft", "energy_above_hull_meV_per_atom": 0, "magnetic_order": "none"}, "notes_on_the_results": {"notes": ["Its heat of solution is −0.80 eV, counted from hcp Sc (space group P6_3/mmc, ferromagnetic in r²SCAN+rVV10, unlike the real metal; the moments lower it by about 40 meV per atom), so dissolving it gives off heat. At saturation the heat is 1.46 eV, with a chemical potential, counted from the element at 0 K, of −2.26 eV for Sc, in equilibrium with solid ScSb from the Materials Project. The higher that is, the less dissolves.", "Relaxing moves the nearest atoms: 6 Sb by between 0.25 Å inwards and 0.03 Å outwards. By the cell's stress and the host's bulk modulus, each atom of Sc would shrink the crystal by 10.3 Å³, or 33% of a mean atom's volume. The Sc has next to no moment."]}, "run_times": {"this_property": ["Choice of a supercell: 4 s on 16 vCPUs (Intel Xeon).", "r²SCAN+rVV10 single point, 3 runs (2 atoms, 3,125 k-points): 6 to 8 s each on 4 vCPUs (Intel Xeon), summing to 21 s.", "r²SCAN+rVV10 single point, 2 runs (50 atoms): 67 s (3×3×3 k-mesh, spin-polarised) and 96 s (5×5×5 k-mesh) on 16 vCPUs (AMD EPYC).", "r²SCAN+rVV10 relaxation in a fixed cell, 2 runs (50 atoms, 3×3×3 k-mesh): 81 s (5 steps) and 83 s (8 steps) on 16 vCPUs (AMD EPYC).", "Together these used 90 vCPU-minutes.", "Its runs, timed or not, include those on the perfect crystal, but not any shared ones behind its elements' energies and its competing phases."]}}